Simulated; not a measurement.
{"formula": "HfCoZn", "space_group": "Cmcm", "property": "Bader charges", "method": {"name": "r²SCAN, with Bader's analysis of the density", "program": "our DFT code", "known_error": "In our tests on over 100 crystals, our DFT code's and VASP's mean charges of an element differed by 0.01 e in the median, and by about 0.3 e at most, in perchlorates, where our DFT code's match a calculation with all the electrons."}, "notes": ["A Bader charge is not an oxidation state: in a salt it's usually smaller, and in an alloy it also counts how the atoms share the space.", "Our own script averages the atoms' charges, and gives any maximum of the density on a bond between two like atoms of a non-metal or metalloid to those atoms.", "Electrons between the atoms, as in an electride, count as an atom's unless the density has a maximum there.", "The values leave out spin–orbit coupling."], "structure": {"cell": {"a": 3.981, "b": 8.879, "c": 5.027}, "sites": [["Hf", "4c", 0, 0.2914, 0.25], ["Co", "4c", 0, 0.5965, 0.25], ["Zn", "4a", 0, 0, 0]], "relaxed_in": "r²SCAN", "starting_structure": "a calculated one from the Alexandria database"}, "values": {"mean_charges_e": {"Hf": 1.48, "Co": -1.24, "Zn": -0.24}, "mean_basin_volumes_Å3": {"Hf": 14.2, "Co": 16.5, "Zn": 13.8}}, "ground_state": {"method": "r²SCAN", "program": "our DFT code", "energy_above_hull_meV_per_atom": 0, "magnetic_order": "none"}, "run_times": {"this_property": ["Our DFT code, r²SCAN single point with Bader charges (6 atoms, 1,120 k-points): 37 s on 4 vCPUs (AMD EPYC)."]}}